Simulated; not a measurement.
{"formula": "BaMg3In9", "space_group": "C2/m", "property": "electric field gradients and quadrupole couplings", "method": {"name": "r²SCAN", "program": "dft", "known_error": "In our tests on 74 crystals, 83 quadrupole couplings of various elements lay typically 10% from the measured ones, and within 25% four times in five, though small ones can be far off."}, "notes": ["The gradients are for atoms at rest. Vzz is the tensor's principal value of largest size. A coupling is the size of eQVzz/h, for the isotope's tabulated quadrupole moment Q (Stone, IAEA, INDC(NDS)-0833, 2021). A site's number counts its element's sites in the structure's order.", "Spin–orbit coupling is left out, which can move the gradients at and beside In. In our tests it moved some heavy elements' by next to nothing, and Bi's in Bi₂Se₃ by over half."], "caution": "Some of these results are doubtful; see the notes after them.", "values": {"sites": {"Ba": {"Vzz_1e21_V_per_m2": 1.22, "asymmetry": 0.43, "isotope": "137Ba", "quadrupole_coupling_size_MHz": 6.94, "highest_NQR_line_MHz": 3.58}, "Mg1": {"Vzz_1e21_V_per_m2": -0.45, "asymmetry": 0.48, "isotope": "25Mg", "quadrupole_coupling_size_MHz": 2.18, "highest_NQR_line_MHz": 0.627}, "Mg2": {"Vzz_1e21_V_per_m2": -0.36, "asymmetry": 0.66, "isotope": "25Mg", "quadrupole_coupling_size_MHz": 1.74, "highest_NQR_line_MHz": 0.487}, "In1": {"Vzz_1e21_V_per_m2": 4.42, "asymmetry": 0.94, "Vzz_axis": "along b", "isotope": "115In", "quadrupole_coupling_size_MHz": 82.6, "highest_NQR_line_MHz": 12.7}, "In2": {"Vzz_1e21_V_per_m2": 6.95, "asymmetry": 0.8, "Vzz_axis": "at 87° to its shortest bond (to Mg)", "isotope": "115In", "quadrupole_coupling_size_MHz": 130, "highest_NQR_line_MHz": 20.5}, "In3": {"Vzz_1e21_V_per_m2": 8.34, "asymmetry": 0.57, "Vzz_axis": "at 82° to its shortest bond (to In)", "isotope": "115In", "quadrupole_coupling_size_MHz": 156, "highest_NQR_line_MHz": 25.3}}}, "structure": {"cell": {"a": 6.233, "b": 15.09, "c": 7.825, "beta": 112.13}, "sites": [["Ba", "2a", 0, 0, 0], ["Mg", "2d", 0, 0.5, 0.5], ["Mg", "4e", 0.25, 0.25, 0], ["In", "2c", 0, 0, 0.5], ["In", "8j", 0.1021, 0.3888, 0.2198], ["In", "8j", 0.1775, 0.1773, 0.3487]], "relaxed_in": "r²SCAN", "starting_structure": "a calculated one from the Alexandria database"}, "ground_state": {"method": "r²SCAN", "program": "dft", "energy_above_hull_meV_per_atom": 50, "magnetic_order": "none"}, "notes_on_the_results": {"notes": ["By Löwdin's projections, In1's p orbital along the axis of Vzz holds 0.61 electrons, and the two across it 0.73 each on average; In2's p orbital along the axis of Vzz holds 0.61 electrons, and the two across it 0.80 each on average; In3's p orbital along the axis of Vzz holds 0.57 electrons, and the two across it 0.75 each on average. These counts move charge from anions to cations, so they compare only between sites with like neighbours, and to about 0.03 electron. In our tests an imbalance of under 0.2 electron followed the gradient poorly.", "At Ba, Mg1 and Mg2, a coarser mesh of k-points may change the gradient by up to a quarter, or by 0.04 × 10²¹ V/m² where it is small.", "Where the asymmetry is near 1, Vzz's sign and axis say little."]}, "run_times": {"this_property": ["r²SCAN single point with electric field gradients, 2 runs (13 atoms): 16 s (336 k-points) and 31 s (640 k-points) on 16 vCPUs (AMD EPYC).", "r²SCAN single point (13 atoms, 324 k-points): 30 s on 16 vCPUs (AMD EPYC).", "Together these used 21 vCPU-minutes."]}}